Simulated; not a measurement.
{"material": "amorphous SiO₂/largely crystalline HfO₂ with an oxide layer of 50% Sn and 50% Zr", "family": "dipole layers between amorphous silica and largely crystalline hafnia", "design": {"dopant": "Zr", "codopant": "Sn", "share": 50}, "added_cations_1e14_per_cm2": {"Sn": 3.63, "Zr": 3.63}, "method": "Learned potentials made this structure. NEP89 quenched the two films, and PET-MAD relaxed them, and then, with every mass set to 25 u, melted the middle of the stack at 5000 K, held it at 3200 K for 4.5 ps, cooled it to 1400 K in 9 ps and then to 100 K, and relaxed it. r²SCAN at 500 eV (PAW, Γ point, dipole correction) then relaxed it for up to 12 steps, towards 0.12 eV/Å. Atoms tagged 0 stayed where the potentials put them, and those tagged 2 moved as one body. The undoped stacks' and crystalline oxides' values were calculated beforehand in the DFT code, with the same PAW files. A threshold shift is the vacuum step of a blank, which is the same stack with a layer of HfO₂, less this stack's.", "check_against_measurements": "This method missed its check: for six elements, differences between mean shifts were 0.32 V off, where 0.25 was allowed and predicting no change gives 0.44. That supports a large change's direction, and not its size. The other quantities are unchecked. No measured shift was compared for Sn. No measured shift was compared for Zr.", "limits": "There is no silicon channel, gate metal or fixed charge, and the layer was put at the interface by hand. The potentials have no explicit long-range electrostatics. PET-MAD's energies favour large dipoles more than r²SCAN's do, so it probably exaggerates differences between layers. The slab's free faces can set its gap. The melt's height is fixed by an assumed volume for each oxide, which the added thickness mostly repeats.", "note": "This is one small glass. Its step scatters from glass to glass by 0.6 to 1.2 V, depending on the layer, so only the mean of many is a prediction. A state's shares are as the DFT code divides it among the atoms, and another division would give other shares.", "zero_of_the_shifts": "The blank only adds HfO₂ to HfO₂, which should shift nothing, yet its vacuum step lies 0.26 ± 0.05 V from that of the stack with no layer, for an unknown cause. So the zero of these shifts is unsure by about that much, and those from the blank were mostly more negative than the measured ones. This layer's mean shift is negative from the blank and positive from the stack with no layer, so the calculation doesn't show which way it moves a threshold.", "threshold_shift_of_all_cells_V": {"mean": -0.092, "standard_error": 0.066, "cells": 121, "mean_from_the_stack_with_no_layer": 0.193}, "r2SCAN": {"vacuum_step_hafnia_less_silica_eV": -1.017, "slab_gap_eV": 3.25, "highest_filled_state_shares": {"O": 0.95, "Si": 0.0, "Hf": 0.05, "Sn": 0.0, "Zr": 0.0}, "lowest_empty_state_shares": {"O": 0.58, "Si": 0.01, "Hf": 0.08, "Sn": 0.28, "Zr": 0.04}, "threshold_shift_V": -0.837, "largest_force_left_eV_per_angstrom": 0.244, "dopants": {"Sn": {"effective_coordination_number": 4.69, "oxygen_bond_angstrom": 2.006, "share_of_its_oxygens_on_Si": 0.28, "share_of_its_oxygens_on_Hf": 0.61}, "Zr": {"effective_coordination_number": 4.5, "oxygen_bond_angstrom": 2.029, "share_of_its_oxygens_on_Si": 0.33, "share_of_its_oxygens_on_Hf": 0.5}}, "Si_O_Si_bridges": 42, "oxygens_on_one_Si": 12, "O_O_bonds": 0}, "structure_from_the_learned_potentials": {"cell_angstrom": [10.5, 10.5, 29.0], "elements": "O O O O O O O O O O Si O O Si O Si O Si Si Si O O Si O Si Si O O O O O O O O O Si Si Si Si O O O O Si Si Si Si O O O O O O Si O Si Si Si O Si Si O O O Si O O O O O O O Hf O O Hf O O O Hf Hf O Hf O Hf Hf Hf Hf O Hf O O Hf O O O Hf Hf Hf O O O O O O O O O O O O Hf Hf O Hf Hf O O O Hf O O Hf O O O O O Hf O O O O O O Hf O O Hf O O O O Hf Sn Zr Sn O O O Zr O O O O O O O Zr O O Sn O Zr O Sn O O", "tags": "000000101001100110010111001110000001011111110011010100101011101010111111111211222211112211212122112222211112221211221211111121212122122122112222111111111111111111111111", "positions_angstrom": [[5.554, 1.892, 6.084], [6.562, 4.452, 5.576], [10.26, 9.547, 7.522], [0.335, 1.472, 8.64], [4.855, 10.169, 7.449], [3.696, 0.195, 5.108], [8.759, 8.448, 11.197], [0.95, 10.071, 5.195], [1.862, 8.548, 12.178], [6.982, 8.707, 7.55], [5.445, 3.518, 6.378], [2.436, 0.473, 11.583], [4.932, 1.164, 11.118], [2.313, 3.588, 6.012], [0.058, 5.784, 7.787], [3.45, 7.449, 9.422], [4.779, 8.18, 15.465], [0.138, 5.9, 6.173], [1.889, 1.726, 8.244], [2.907, 5.25, 13.635], [4.656, 7.613, 8.354], [2.143, 6.795, 8.749], [9.839, 2.033, 12.483], [7.812, 3.818, 9.791], [2.177, 0.62, 5.568], [10.296, 10.442, 8.85], [8.624, 5.607, 11.583], [0.548, 2.763, 11.693], [6.357, 4.321, 12.096], [8.821, 9.131, 5.491], [3.919, 3.954, 5.92], [5.776, 3.847, 7.968], [0.394, 7.495, 5.823], [2.238, 0.575, 7.177], [6.264, 9.827, 5.308], [5.62, 10.188, 11.301], [7.304, 8.705, 5.936], [3.399, 1.589, 10.889], [0.827, 5.972, 9.219], [7.851, 7.813, 15.221], [8.826, 0.006, 9.56], [6.284, 5.859, 9.728], [3.115, 8.963, 9.92], [1.644, 3.884, 11.341], [7.601, 5.665, 6.018], [6.919, 4.729, 8.772], [8.603, 10.065, 11.125], [4.757, 9.408, 12.446], [7.612, 5.646, 7.641], [3.792, 6.525, 10.702], [9.173, 5.46, 5.572], [9.629, 0.485, 12.02], [2.057, 3.175, 7.56], [10.387, 9.056, 5.979], [0.697, 9.717, 9.98], [5.102, 0.3, 5.964], [9.436, 7.024, 11.583], [5.566, 8.991, 8.314], [1.246, 4.556, 9.926], [1.98, 9.546, 10.92], [7.848, 4.172, 11.404], [7.103, 7.134, 5.481], [2.215, 5.753, 14.993], [1.957, 2.213, 5.146], [9.365, 7.18, 14.703], [1.336, 4.87, 5.662], [5.778, 9.427, 9.862], [0.047, 6.792, 10.399], [3.078, 3.108, 11.334], [10.155, 2.06, 14.064], [3.025, 1.544, 9.335], [7.152, 10.438, 11.743], [2.36, 5.089, 16.831], [1.378, 9.629, 19.99], [6.495, 7.37, 18.106], [1.365, 7.159, 22.36], [6.219, 5.342, 15.404], [3.808, 3.945, 13.843], [8.364, 5.794, 23.835], [10.115, 4.494, 23.464], [4.867, 1.91, 22.363], [4.867, 5.791, 23.832], [10.198, 6.153, 19.282], [8.245, 1.675, 20.274], [8.331, 8.478, 17.383], [4.788, 8.412, 17.558], [6.613, 9.743, 23.462], [6.618, 4.498, 23.462], [7.144, 3.027, 15.672], [6.533, 0.309, 19.755], [6.613, 8.27, 22.07], [1.365, 1.618, 20.31], [1.364, 1.908, 22.364], [10.151, 8.916, 18.229], [1.364, 8.599, 23.885], [8.363, 0.541, 23.839], [3.258, 6.019, 19.746], [10.109, 10.428, 19.754], [10.113, 9.745, 23.463], [3.116, 3.02, 22.078], [10.115, 3.02, 22.076], [8.362, 8.6, 23.882], [4.868, 3.35, 23.889], [9.835, 7.304, 13.161], [4.014, 6.466, 13.302], [4.877, 7.114, 20.258], [4.975, 4.643, 19.77], [4.861, 0.541, 23.834], [10.115, 8.27, 22.072], [3.115, 8.272, 22.072], [3.082, 1.689, 18.407], [8.364, 7.158, 22.357], [1.29, 2.769, 18.701], [1.024, 0.412, 16.439], [4.864, 7.159, 22.358], [3.116, 4.494, 23.465], [2.658, 4.238, 18.931], [1.366, 5.79, 23.833], [0.984, 6.143, 17.692], [6.58, 6.059, 19.667], [10.204, 4.124, 19.358], [1.312, 3.289, 16.722], [8.011, 4.9, 16.397], [1.412, 6.786, 20.212], [8.366, 3.351, 23.889], [10.09, 1.501, 18.41], [10.112, 5.742, 21.877], [9.2, 5.596, 15.005], [8.365, 1.908, 22.364], [4.894, 1.685, 20.254], [1.364, 3.348, 23.892], [3.107, 0.492, 21.878], [8.406, 6.783, 20.215], [3.115, 5.743, 21.878], [10.11, 0.492, 21.879], [3.057, 0.105, 19.707], [4.864, 8.599, 23.886], [6.612, 0.493, 21.878], [4.653, 3.022, 18.696], [4.932, 9.682, 19.4], [1.362, 0.54, 23.837], [6.616, 5.743, 21.875], [6.618, 3.021, 22.075], [3.113, 9.746, 23.463], [8.568, 2.95, 18.821], [10.238, 1.8, 15.991], [6.106, 7.103, 14.52], [6.52, 1.812, 18.213], [2.236, 8.859, 15.039], [8.527, 2.934, 12.173], [5.199, 3.366, 15.117], [3.693, 6.577, 17.801], [10.128, 8.102, 15.788], [5.165, 1.368, 15.294], [7.271, 4.464, 18.507], [2.981, 9.301, 17.888], [4.265, 3.815, 16.82], [8.685, 0.409, 16.228], [1.264, 9.033, 16.744], [6.466, 9.682, 17.128], [6.55, 7.203, 12.644], [6.818, 1.008, 16.281], [9.186, 3.368, 16.959], [3.312, 8.484, 13.518], [1.799, 5.036, 12.481], [5.489, 6.01, 11.49], [8.825, 6.475, 17.625], [8.129, 9.679, 19.332]]}, "structure_after_r2SCAN": {"cell_angstrom": [10.5, 10.5, 29.0], "elements": "O O O O O O O O O O Si O O Si O Si O Si Si Si O O Si O Si Si O O O O O O O O O Si Si Si Si O O O O Si Si Si Si O O O O O O Si O Si Si Si O Si Si O O O Si O O O O O O O Hf O O Hf O O O Hf Hf O Hf O Hf Hf Hf Hf O Hf O O Hf O O O Hf Hf Hf O O O O O O O O O O O O Hf Hf O Hf Hf O O O Hf O O Hf O O O O O Hf O O O O O O Hf O O Hf O O O O Hf Sn Zr Sn O O O Zr O O O O O O O Zr O O Sn O Zr O Sn O O", "tags": "000000101001100110010111001110000001011111110011010100101011101010111111111211222211112211212122112222211112221211221211111121212122122122112222111111111111111111111111", "positions_angstrom": [[5.554, 1.892, 6.084], [6.562, 4.452, 5.576], [10.26, 9.547, 7.522], [0.335, 1.472, 8.64], [4.855, 10.169, 7.449], [3.696, 0.195, 5.108], [8.8, 8.44, 11.288], [0.95, 10.071, 5.195], [1.908, 8.569, 12.077], [6.982, 8.707, 7.55], [5.445, 3.518, 6.378], [2.509, 0.535, 11.533], [5.028, 1.203, 11.033], [2.313, 3.588, 6.012], [0.058, 5.784, 7.787], [3.486, 7.539, 9.463], [5.341, 7.788, 15.687], [0.138, 5.9, 6.173], [1.889, 1.726, 8.244], [3.085, 4.802, 13.662], [4.656, 7.613, 8.354], [2.237, 6.733, 8.855], [10.013, 1.986, 12.442], [7.859, 3.84, 9.774], [2.177, 0.62, 5.568], [10.296, 10.442, 8.85], [8.591, 5.635, 11.546], [0.68, 2.621, 11.508], [6.478, 4.195, 12.124], [8.821, 9.131, 5.491], [3.919, 3.954, 5.92], [5.776, 3.847, 7.968], [0.394, 7.495, 5.823], [2.238, 0.575, 7.177], [6.264, 9.827, 5.308], [5.689, 10.222, 11.256], [7.304, 8.705, 5.936], [3.494, 1.611, 10.817], [0.858, 5.959, 9.2], [8.259, 7.412, 15.2], [8.83, -0.023, 9.568], [6.154, 5.777, 9.733], [3.106, 9.077, 9.804], [1.723, 3.816, 11.282], [7.601, 5.665, 6.018], [6.919, 4.729, 8.772], [8.649, 10.052, 11.139], [4.794, 9.457, 12.358], [7.612, 5.646, 7.641], [3.942, 6.914, 10.907], [9.173, 5.46, 5.572], [9.689, 0.453, 12.014], [2.057, 3.175, 7.56], [10.387, 9.056, 5.979], [0.698, 9.745, 9.985], [5.102, 0.3, 5.964], [9.495, 6.999, 11.544], [5.566, 8.991, 8.314], [1.263, 4.564, 9.935], [2.014, 9.629, 10.876], [7.956, 4.13, 11.395], [7.103, 7.134, 5.481], [2.452, 5.324, 15.031], [1.957, 2.213, 5.146], [9.737, 6.793, 14.615], [1.336, 4.87, 5.662], [5.832, 9.435, 9.84], [0.035, 6.797, 10.315], [3.218, 3.16, 11.2], [10.5, 1.973, 13.973], [3.068, 1.538, 9.281], [7.206, 10.461, 11.74], [2.885, 4.507, 16.742], [1.91, 8.99, 19.965], [7.07, 6.814, 18.034], [1.91, 6.522, 22.231], [6.656, 4.888, 15.272], [3.952, 3.468, 13.907], [8.909, 5.156, 23.707], [10.66, 3.857, 23.336], [5.412, 1.272, 22.234], [5.412, 5.153, 23.703], [10.744, 5.522, 19.206], [8.787, 1.1, 20.101], [8.892, 7.939, 17.375], [5.283, 7.814, 17.674], [7.158, 9.105, 23.333], [7.162, 3.86, 23.334], [7.553, 2.592, 15.577], [7.076, -0.283, 19.516], [7.158, 7.633, 21.941], [1.855, 0.974, 20.16], [1.909, 1.271, 22.235], [10.754, 8.46, 18.043], [1.908, 7.962, 23.756], [8.907, -0.096, 23.71], [3.78, 5.383, 19.647], [10.692, 9.857, 19.63], [10.657, 9.107, 23.334], [3.66, 2.382, 21.949], [10.66, 2.383, 21.948], [8.906, 7.962, 23.753], [5.413, 2.713, 23.76], [10.067, 7.103, 13.065], [4.19, 5.958, 13.228], [5.395, 6.518, 20.109], [5.525, 4.046, 19.641], [5.406, -0.097, 23.706], [10.66, 7.632, 21.944], [3.659, 7.634, 21.944], [3.602, 1.075, 18.28], [8.909, 6.521, 22.228], [1.83, 2.15, 18.551], [1.547, -0.134, 16.056], [5.408, 6.521, 22.229], [3.661, 3.857, 23.336], [3.202, 3.603, 18.839], [1.91, 5.152, 23.704], [1.522, 5.498, 17.663], [7.123, 5.46, 19.568], [10.747, 3.503, 19.244], [1.841, 2.709, 16.603], [8.491, 4.398, 16.268], [1.949, 6.163, 20.119], [8.91, 2.714, 23.76], [10.636, 0.918, 18.189], [10.657, 5.104, 21.748], [9.568, 5.2, 14.822], [8.91, 1.27, 22.236], [5.452, 1.09, 20.115], [1.909, 2.71, 23.763], [3.652, -0.145, 21.749], [8.95, 6.178, 20.101], [3.66, 5.106, 21.749], [10.655, -0.146, 21.75], [3.553, -0.506, 19.61], [5.409, 7.961, 23.757], [7.157, -0.145, 21.749], [5.158, 2.427, 18.584], [5.422, 9.084, 19.418], [1.906, -0.098, 23.708], [7.161, 5.105, 21.746], [7.162, 2.384, 21.946], [3.658, 9.108, 23.334], [9.116, 2.384, 18.656], [10.747, 1.31, 15.815], [6.481, 6.718, 14.59], [7.04, 1.35, 18.076], [2.794, 8.18, 14.766], [8.731, 2.959, 12.177], [5.617, 2.905, 14.934], [4.205, 5.982, 17.723], [10.594, 7.635, 15.674], [5.678, 0.912, 15.106], [7.865, 3.947, 18.387], [3.447, 8.761, 17.788], [4.787, 3.263, 16.705], [9.152, -0.006, 15.969], [1.835, 8.519, 16.478], [7.03, 9.319, 17.334], [6.415, 7.194, 12.711], [7.288, 0.54, 16.162], [9.689, 2.872, 16.794], [3.553, 8.07, 13.029], [1.889, 4.806, 12.554], [5.519, 5.849, 11.556], [9.404, 5.957, 17.512], [8.73, 9.057, 19.331]]}, "run_times": ["melt and quench of 2 cells with the learned potential PET-MAD, 64 runs (168 atoms): 2,034 to 7,077 s each on 4 vCPUs (AMD EPYC, Intel Xeon).", "r²SCAN relaxation, 127 runs (168 atoms): 129 to 1,223 s each on 16 vCPUs (AMD EPYC, Intel Xeon).", "HSE06 single point, 4 runs (168 atoms): 592 to 696 s each on 16 vCPUs (AMD EPYC, Intel Xeon)."]}